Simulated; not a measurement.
{"series": "A radical breaks one of a surface atom's bonds (the etchant: Cl; the surface: Si(100)-(2×1), with one Cl on each dimer atom; the site: 1; the bond: to *Si (a back bond); the atom's end groups: Cl₂; the atom's bonds to the solid: 2; the atom that the radical attacks: the reacting one; the earlier steps: 1 × Cl₂)", "what_changes": "the reacting element", "about": "These values are gathered from the members' own records, and the series may have further members that aren't given here. A pair of members is compared in the methods that have both. The methods disagree on it if two put it in opposite orders, each by more than any stated margin, and it's otherwise too close to tell if one is within that margin. Signs are counted likewise. A percentage is null where the mean size is within the margin. Agreement between methods doesn't show that they're right.", "quantities": [{"quantity": "the barrier from the lowest earlier minimum on the surface to the saddle, in eV"}, {"quantity": "the largest rise on the whole way from the reactants to the products, any desorption included, in eV"}, {"quantity": "the saddle's energy from the gas, in eV"}, {"quantity": "the reaction energy, in eV", "methods_and_checks": [{"for": ["C", "Sn"], "about": "Plane-wave PAW DFT on slabs in the DFT code, with no zero-point terms. A learned potential proposed the structures, r²SCAN+rVV10 converged them, and any other method is a single point on those. For five abstractions of H from silanes and germane by H or Br atoms in the gas, whose measured activation energies are 0.03 to 0.22 eV, r²SCAN+rVV10 and HSE06-D3(BJ) gave no barrier, and CCSD(T) on r²SCAN+rVV10's paths was 67% too low, so all missed our mark. The highest step of one atom's removal didn't predict the measured activation energies of eight whole etches of Si and SiO₂, and missed our mark. Three of those, all by halogens or their atoms, had a stage for which no path to a stable product was found, and the other five were off by 0.8 eV on average (about 80%). RPBE has no dispersion term, so can put a state that dispersion binds, as it does a large adsorbed molecule, far too high. The methods' agreement is therefore also counted without it."}, {"for": ["Ge", "Si"], "about": "Plane-wave PAW DFT on slabs in the DFT code, with no zero-point terms. A learned potential proposed the structures, r²SCAN+rVV10 converged them, and any other method is a single point on those. For five abstractions of H from silanes and germane by H or Br atoms in the gas, whose measured activation energies are 0.03 to 0.22 eV, r²SCAN+rVV10 and HSE06-D3(BJ) gave no barrier, and CCSD(T) on r²SCAN+rVV10's paths was 67% too low, so all missed our mark. The highest step of one atom's removal didn't predict the measured activation energies of eight whole etches of Si and SiO₂, and missed our mark. Three of those, all by halogens or their atoms, had a stage for which no path to a stable product was found, and the other five were off by 0.8 eV on average (about 80%). RPBE has no dispersion term, so can put a state that dispersion binds, as it does a large adsorbed molecule, far too high. The methods' agreement is therefore also counted without it. A value “on a cluster” is a hybrid's on the slab, corrected to the named method on a cluster that is cut from it, and so isn't independent of that hybrid's."}], "agreement": {"margin": 0.03, "all methods but CCSD(T) on a cluster and RPBE and ωB97M-V on a cluster": {"on_each_pair's_order": {"agree": 3, "disagree": 0}}, "all methods": {"on_each_pair's_order": {"agree": 3, "disagree": 0}}, "HSE06-D3(BJ) against r²SCAN+rVV10": {"on_each_pair's_order": {"agree": 3, "disagree": 0}, "mean_difference": 0.0767, "mean_absolute_difference_as_percent_of_the_mean_size": 3.5}, "rev-vdW-DF2 against r²SCAN+rVV10": {"on_each_pair's_order": {"agree": 3, "disagree": 0}, "mean_difference": 0.123, "mean_absolute_difference_as_percent_of_the_mean_size": 5.6}, "RPBE against r²SCAN+rVV10": {"on_each_pair's_order": {"agree": 3, "disagree": 0}, "mean_difference": 0.703, "mean_absolute_difference_as_percent_of_the_mean_size": 31.9}, "ωB97M-V on a cluster against r²SCAN+rVV10": {"on_each_pair's_order": {"agree": 1, "disagree": 0}, "mean_difference": 0.065, "mean_absolute_difference_as_percent_of_the_mean_size": 2.7}}}, {"quantity": "the adsorption energy, in eV", "methods_and_checks": [{"for": ["Ge", "Si"], "about": "Plane-wave PAW DFT on slabs in the DFT code, with no zero-point terms. A learned potential proposed the structures, r²SCAN+rVV10 converged them, and any other method is a single point on those. For five abstractions of H from silanes and germane by H or Br atoms in the gas, whose measured activation energies are 0.03 to 0.22 eV, r²SCAN+rVV10 and HSE06-D3(BJ) gave no barrier, and CCSD(T) on r²SCAN+rVV10's paths was 67% too low, so all missed our mark. The highest step of one atom's removal didn't predict the measured activation energies of eight whole etches of Si and SiO₂, and missed our mark. Three of those, all by halogens or their atoms, had a stage for which no path to a stable product was found, and the other five were off by 0.8 eV on average (about 80%). RPBE has no dispersion term, so can put a state that dispersion binds, as it does a large adsorbed molecule, far too high. The methods' agreement is therefore also counted without it. A value “on a cluster” is a hybrid's on the slab, corrected to the named method on a cluster that is cut from it, and so isn't independent of that hybrid's."}, {"for": ["Sn"], "about": "Plane-wave PAW DFT on slabs in the DFT code, with no zero-point terms. A learned potential proposed the structures, r²SCAN+rVV10 converged them, and any other method is a single point on those. For five abstractions of H from silanes and germane by H or Br atoms in the gas, whose measured activation energies are 0.03 to 0.22 eV, r²SCAN+rVV10 and HSE06-D3(BJ) gave no barrier, and CCSD(T) on r²SCAN+rVV10's paths was 67% too low, so all missed our mark. The highest step of one atom's removal didn't predict the measured activation energies of eight whole etches of Si and SiO₂, and missed our mark. Three of those, all by halogens or their atoms, had a stage for which no path to a stable product was found, and the other five were off by 0.8 eV on average (about 80%). RPBE has no dispersion term, so can put a state that dispersion binds, as it does a large adsorbed molecule, far too high. The methods' agreement is therefore also counted without it."}], "agreement": {"margin": 0.03, "all methods but CCSD(T) on a cluster and RPBE and ωB97M-V on a cluster": {"on_each_pair's_order": {"agree": 1, "disagree": 0, "too_close_to_tell": 2}}, "all methods": {"on_each_pair's_order": {"agree": 1, "disagree": 2}}, "HSE06-D3(BJ) against r²SCAN+rVV10": {"on_each_pair's_order": {"agree": 2, "disagree": 0, "too_close_to_tell": 1}, "mean_difference": 0.103, "mean_absolute_difference_as_percent_of_the_mean_size": 23.7}, "rev-vdW-DF2 against r²SCAN+rVV10": {"on_each_pair's_order": {"agree": 2, "disagree": 0, "too_close_to_tell": 1}, "mean_difference": -0.113, "mean_absolute_difference_as_percent_of_the_mean_size": 26.0}, "RPBE against r²SCAN+rVV10": {"on_each_pair's_order": {"agree": 2, "disagree": 1}, "mean_difference": 0.207, "mean_absolute_difference_as_percent_of_the_mean_size": 47.3}, "ωB97M-V on a cluster against r²SCAN+rVV10": {"on_each_pair's_order": {"agree": 0, "disagree": 1}, "mean_difference": 0.25, "mean_absolute_difference_as_percent_of_the_mean_size": 60.2}}}]}